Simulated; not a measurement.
{"material": "amorphous Si₈₉Zr₁₁ oxide", "nominal_atomic_percent": {"O": 66.67, "Si": 29.67, "Zr": 3.67}, "how_its_cells_were_made": "The learned potential PET-MAD-S 1.6 cooled 6 melts of about 100 atoms (starting temperature 4200 to 4500 K) at 92 to 99 K/ps, with its pressure corrected to DFT's, to 45% of their starting temperature, and then to 300 K in a few ps. VASP, in r²SCAN+rVV10 without spin, then relaxed each glass's atoms and volume at 0 K. Springs kept the hot anions from pairing. So fast a quench leaves more disorder than a real glass has, and the composition may really crystallise or unmix.", "cell": "Number 2 of 6. One cell's values scatter about the glass's.", "atoms_in_the_cell": {"O": 66, "Si": 30, "Zr": 3}, "structure": {"method": "A learned potential's quench, last relaxed in r²SCAN+rVV10 by our DFT code.", "cubic_cell_side_angstrom": 11.21, "positions_angstrom": {"O": [[3.54, 8.4, 3.68], [3.89, 10.75, 4.73], [5.7, 8.24, 10.39], [0.92, 5.14, 9.3], [4.39, 10.55, 11.14], [3.8, 8.2, 0.99], [2.79, 10.37, 2.01], [8.52, 6.21, 6.19], [9.04, 0.95, 9.49], [1.24, 10.89, 4.58], [1.47, 8.04, 2.15], [11.08, 4.38, 7.02], [5.82, 4.52, 7.79], [10.92, 4.4, 2.22], [3.35, 1.58, 1.04], [11.01, 1.91, 1.24], [3.55, 6.17, 9.22], [5.56, 8.81, 5.26], [10.78, 9.07, 3.69], [7.87, 3.62, 6.32], [6.99, 5.16, 4.37], [9.66, 8.22, 7.53], [2.32, 5.42, 7.1], [8.63, 5.76, 2.43], [7.97, 9.75, 10.04], [9.58, 4.54, 4.53], [1.82, 3.55, 0.06], [9.56, 5.81, 8.55], [10.47, 8.02, 10.02], [2.39, 3.58, 2.57], [3.22, 8.82, 9.61], [0.46, 9.8, 8.22], [7.7, 3.15, 8.85], [6.64, 3.26, 1.48], [2.48, 0.61, 6.67], [4.58, 10.72, 7.81], [8.1, 8.87, 5.59], [7.61, 0.74, 1.4], [3.06, 8.87, 6.35], [10.21, 7.93, 1.37], [5.23, 0.14, 2.22], [1.68, 4.07, 5.07], [8.14, 7.42, 11.13], [2.12, 0.48, 9.08], [10.2, 5.62, 11.17], [8.94, 2.52, 2.71], [6.17, 1.83, 7.1], [0.27, 2.36, 3.82], [1.84, 2.89, 7.57], [10.27, 3.37, 9.42], [7.21, 7.06, 8.34], [7.1, 7.65, 3.46], [1.19, 7.42, 8.28], [7.15, 10.27, 3.58], [6.0, 5.75, 1.98], [10.15, 0.3, 3.33], [10.92, 6.58, 3.55], [8.75, 2.83, 0.1], [2.79, 1.82, 4.36], [10.19, 10.43, 5.82], [6.47, 0.55, 9.27], [8.27, 10.54, 7.61], [6.84, 9.45, 1.16], [6.17, 5.07, 10.67], [4.26, 4.07, 0.86], [4.13, 1.98, 8.5]], "Si": [[1.75, 2.97, 3.9], [2.9, 8.75, 2.24], [5.78, 4.53, 0.94], [9.77, 7.16, 0.03], [7.16, 6.1, 3.05], [5.3, 0.89, 8.15], [6.73, 10.77, 2.1], [3.98, 9.15, 5.07], [2.62, 1.57, 8.04], [6.81, 3.27, 7.48], [7.91, 11.05, 9.11], [10.43, 1.78, 2.74], [10.02, 5.3, 3.17], [8.24, 4.84, 5.36], [11.13, 8.38, 8.62], [4.24, 8.96, 10.83], [11.16, 7.91, 2.67], [2.96, 3.16, 1.12], [1.45, 4.15, 6.64], [10.9, 10.52, 4.35], [2.09, 6.08, 8.56], [6.94, 8.91, 4.45], [9.07, 9.61, 6.6], [8.62, 6.79, 7.66], [7.19, 8.71, 10.99], [2.59, 0.41, 5.06], [8.87, 2.53, 9.72], [10.74, 4.71, 8.56], [3.91, 0.11, 1.29], [7.94, 2.32, 1.46]], "Zr": [[2.61, 9.93, 8.08], [11.11, 3.78, 0.38], [5.58, 6.0, 9.08]]}}, "density": {"method": "The volume that VASP's r²SCAN+rVV10 gave after the learned potential's quench.", "known_error": "It was 4% from the measured density (root mean square) in 45 oxide glasses and dense films.", "g_per_cm3": 2.56}, "thermal_conductivity": {"method": "Calculated by the harmonic theory of Allen and Feldman, in r²SCAN+rVV10 without spin, by our plane-wave PAW DFT code. That relaxed the cell's atoms again at its volume, to 0.003 eV/Å, and found its force constants by perturbation theory, at 500 eV and Γ. They were interpolated to 4×4×4 wavevectors, with the long-ranged forces of the Born charges. A mode's diffusivity sums its couplings to the others by the heat flux, and we gave that sum's delta function a Gaussian's standard deviation of 1.5 meV, which is four spacings of the lower half of the modes. The modes have Bose–Einstein statistics, and the structure is frozen at every temperature. Anharmonicity, the long free paths of sound waves, any electrons' heat and a film's interfaces are left out.", "known_error": "It usually reads low, and it failed its check on films. For about 55 bulk oxide glasses at room temperature, it gave a median 0.8 of the measured value, and 0.65 to 1.1 for eight in ten. About a quarter of those were measured as diffusivities, which we multiplied by our own heat capacities. For 19 oxide and nitride films the median was 0.8 too, but that range was 0.5 to 1.6, and it predicted the changes between one laboratory's films no better than assuming none. In–Zn and In–Ga–Zn oxides read 0.45 to 0.75, and no oxide of Hf or Zr could be checked. Other temperatures are nearly unchecked, and the cold values can be much lower still, as Si₃N₄'s was at 100 K.", "at_300_k_w_per_m_k": 0.849, "along_x_y_and_z_at_300_k_w_per_m_k": [0.907, 0.821, 0.82], "by_temperature_w_per_m_k": {"100 K": 0.433, "150 K": 0.595, "200 K": 0.707, "250 K": 0.788, "300 K": 0.849, "400 K": 0.935, "500 K": 0.99, "600 K": 1.03}}, "dielectric_response": {"method": "Perturbation theory in r²SCAN+rVV10 by our DFT code, on a shifted 2×2×2 mesh, with the ions' part from the harmonic modes at Γ. One soft mode can dominate that part in a cell.", "known_error": "These weren't themselves checked against measurements. In 356 oxide cells both constants were a median 2% above those of a method in VASP, whose static constant erred by about 25% against measured oxides. That one was 1.6 to 1.8 times too high for five of nine films with much La or Zr, and only 0.4 to 0.6 of the four highest measured constants, those of Nb₂O₅, SrTa₂O₆, LaLuO₃ and a bismuth borate.", "electronic_dielectric_constant": 2.37, "static_dielectric_constant": 4.86, "mean_born_charges_e": {"O": -1.7, "Si": 3.3, "Zr": 4.34}}, "run_times": ["r²SCAN+rVV10 relaxation, perturbation theory with a field and Allen–Feldman sums in our DFT code (99 atoms): 419 s on 16 vCPUs (AMD EPYC)."]}